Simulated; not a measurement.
{"formula": "V2O5", "space_group": "Cmcm", "property": "point defect", "of": {"defect": "Mo on V's site"}, "method": {"name": "HSE06 supercell at one k-point, with the atoms held where r²SCAN+rVV10 left them after a search in PBEsol, and corrected for its size", "program": "VASP 6.6.1, with our DFT code for the band gap and the permittivities, and pydefect 0.10.1 for the correction"}, "notes": ["Charges from +1 to −1 were calculated, in a supercell of 70 atoms whose images lie 9.7 Å apart. There, at one mean-value k-point, away from Γ, VASP relaxed ten defect structures with PBEsol, and then, with r²SCAN+rVV10, the best at each charge that the defect held. A relaxation stops, often at its first step in the second functional, once it is predicted to gain under 4 meV more in the first or 8 meV in the second, and that gain is counted. One that runs out of steps may have up to 50 meV left. The size correction (after Kumagai and Oba) uses a static permittivity of 3.4 to 17.3 by axis.", "Only the nearest neighbours are listed, so longer bonds may be left out.", "In such a compound of V, HSE06's gap may be too wide as well as too narrow, and the levels' depths err with it.", "The remaining notes are on the crystal's structure and ground state.", "In our tests on thirteen oxides of pentavalent V, the gap in r²SCAN was from 13% narrower than the measured one to 30% wider, and more often wider."], "caution": "Some of these results are doubtful; see the notes after them.", "structure": {"cell": {"a": 3.529, "b": 9.737, "c": 11.371}, "sites": [["V", "8f", 0, 0.2031, 0.1047], ["O", "4c", 0, 0.2706, 0.25], ["O", "8f", 0, 0.0433, 0.1197], ["O", "8f", 0, 0.2506, 0.5682]], "relaxed_in": "r²SCAN+rVV10", "starting_structure": "a calculated one from the Alexandria database"}, "values": {"host_band_gap_eV": 3.7, "stable_charges": [1, 0], "transition_levels": [{"charges": "+1/0", "above_valence_band_eV": 2.88, "below_conduction_band_eV": 0.82}]}, "ground_state": {"method": "r²SCAN+rVV10", "program": "our DFT code", "energy_above_hull_meV_per_atom": 58, "magnetic_order": "none"}, "notes_on_the_results": {"notes": ["VASP then ran HSE06 on two of the defect's structures and on the perfect cell, with the atoms held. Those are the states that were stable in r²SCAN or might become so, with any other spin that lay lowest in PBEsol but that neither of the two could hold, and the hybrid hasn't tested any other charge. The valence-band top is the perfect cell's highest level, moved by r²SCAN's step from its k-point to the true top, and the gap of 3.7 eV is HSE06's by our DFT code.", "As the Fermi level rises through the gap, the defect's charge goes from +1 to 0. (+1/0) lies 2.88 eV above the valence-band top and 0.82 eV below the conduction-band bottom. No negative state was found to be stable in the gap.", "Counting from the valence-band top, the study from r²SCAN+rVV10's energies, in the same gap, has (+1/0) at 2.79 eV.", "At a charge of +1, it has 4 O at 1.65 to 1.89 Å, where V had 4 O at 1.57 to 1.87 Å. At a charge of 0, with one unpaired electron and 54% of the atoms' spin on one V, it has 4 O at 1.67 to 1.91 Å, where V had 4 O at 1.57 to 1.87 Å.", "At a charge of 0, HSE06 leaves a force of 1.8 eV/Å, net of any in the perfect cell, on an atom, so that state might gain up to some tenths of an eV by relaxing.", "Where Mo has a partly filled d or f shell, its levels are less sure, since its structures and spins come from semilocal functionals, and a hybrid too can misplace such a shell. At a charge of −1 the extra electrons spread widely from each of the search's usual starting structures that settled in PBEsol, whose conduction band lies too low. A DX centre isn't ruled out.", "The remaining notes are on the crystal's structure and ground state.", "The crystal lies 58 meV per atom above another structure of this formula, one from our own calculations in space group P4/n.", "Another structure of this formula, a measured one (COD 2020756) in space group Pmmn, lies 44 meV per atom below the crystal."], "on_the_method": {"known_error": "Twenty donors' levels were 0.13 eV from measured ones on average, but the eight deeper than 0.1 eV were 0.3 off and the worst 1.2."}}, "run_times": {"this_property": ["Our DFT code, r²SCAN single point, 2 runs (14 atoms): 4 s (48 k-points) and 14 s (192 k-points) on 4 vCPUs (AMD EPYC).", "Our DFT code, r²SCAN single point with band energies, 4 runs (14 atoms, 48 k-points): from 6 s (bands at 10 k-points) to 15 s (bands at 77 k-points) on 4 vCPUs (AMD EPYC), summing to 40 s.", "Our DFT code, HSE06 single point with band energies (14 atoms, 54 k-points, bands at 5 k-points): 76 s on 16 vCPUs (AMD EPYC).", "Our DFT code, r²SCAN single point with band energies (14 atoms, 96 k-points, bands at 4 k-points): 9 s on 4 vCPUs (AMD EPYC).", "Our DFT code, r²SCAN DFPT Γ-point phonons, permittivity and Born charges with their ground state (14 atoms, 80 k-points, further k-points of its own for the field's response): 30 s on 16 vCPUs (Intel Xeon).", "pydefect, finite-size charge corrections, 11 runs: 2 to 4 s each on 4 vCPUs (AMD EPYC), summing to 29 s.", "Its runs, timed or not, include those on the perfect crystal, and the semilocal search for the defect's structures."]}}